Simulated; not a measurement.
{"formula": "CsRu2As2", "space_group": "I4/mmm", "property": "electron–phonon coupling and superconductivity", "method": {"name": "Harmonic phonons and their coupling to the electrons by linear response in r²SCAN, without spin–orbit coupling, and then the isotropic Eliashberg equations, with an assumed μ* of 0.13, the conventional value (arXiv:cond-mat/9604124), which we take at the phonons' root mean square energy", "program": "dft", "known_error": "In our tests on 39 superconductors it gave 0.3 to 5.5 times the measured transition temperature, and typically 1.3 times, on 20 its λ was typically 1.5 times the value inferred from experiment, and a few metals that hardly superconduct, or don't, got transitions of up to 12 K."}, "notes": ["The mesh of phonons stands for a supercell 11 Å wide. The electrons' smearing of 0.4 eV, with which the phonons were calculated, can hide a weak charge-density wave. For the sums over the Fermi surface, the phonons and their coupling were interpolated onto a much denser mesh.", "The anisotropic transition temperature is from equations that let the gap vary over the Fermi surface, and follow the density of states away from the Fermi level.", "A transition temperature of zero means that none was found down to 0.1 K."], "caution": "Some of these results are doubtful; see the notes after them.", "structure": {"cell": {"a": 4.062, "c": 14.751}, "sites": [["Cs", "2a", 0, 0, 0], ["Ru", "4d", 0, 0.5, 0.25], ["As", "4e", 0, 0, 0.339]], "relaxed_in": "r²SCAN", "starting_structure": "a calculated one from the Materials Project"}, "values": {"electron_phonon_coupling_lambda": 0.32, "lambda_by_the_element_that_moves": {"Cs": 0.05, "Ru": 0.13, "As": 0.14}, "three_lowest_branches_share_of_lambda_percent": 29, "most_strongly_coupled_share_of_the_zone_that_gives_half_of_lambda_percent": 23, "superconducting_temperature_K": 0.0, "superconducting_temperature_at_other_mu_star_K": {"0.10": 0, "0.16": 0}, "superconducting_temperature_anisotropic_K": 0.13, "sommerfeld_coefficient_with_phonon_enhancement_mJ_per_K2_per_mol_of_formula_units": 8.4, "states_of_both_spins_at_fermi_level_per_eV_per_atom": 0.54, "plasma_energy_eV": 3.0, "root_mean_square_fermi_speed_1e6_m_per_s": 0.4, "coupling_weighted_logarithmic_mean_phonon_energy_meV": 12, "coupling_weighted_root_mean_square_phonon_energy_meV": 19, "lambda_times_mean_square_phonon_energy_meV2": 110, "phonon_energy_below_which_half_of_lambda_lies_meV": 13, "highest_phonon_energy_meV": 35}, "ground_state": {"method": "r²SCAN", "program": "dft", "energy_above_hull_meV_per_atom": 0, "magnetic_order": "none"}, "notes_on_the_results": {"notes": ["With an eighth of the points on the mesh for the Fermi surface, λ comes out within 1%. The full mesh's density of states is within 3% of the converged one. The phonons' own mesh wasn't refined. The phonons were calculated directly at none of the wavevectors that would double the primitive cell, so an instability there could be missed.", "A run warned that the anisotropic equations gave gaps of both signs. An assumed μ* can then stand for too little repulsion, so their transition temperature may be too high."]}, "run_times": {"this_property": ["r²SCAN single point, 2 runs (5 atoms): 5 s (72 k-points) and 14 s (800 k-points) on 4 vCPUs (AMD EPYC).", "r²SCAN relaxation (5 atoms, 400 k-points, 3 steps): 12 s on 4 vCPUs (AMD EPYC).", "r²SCAN DFPT electron–phonon coupling with its ground state, Boltzmann resistivity and Eliashberg equations (5 atoms, 243 k-points, 9-point q-mesh, 4,608-point fine k- and q-mesh): 14 min on 16 vCPUs (AMD EPYC).", "Together these used 3.8 vCPU-hours."]}}